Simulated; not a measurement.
{"formula": "K2SbF5", "space_group": "P2_1/c", "property": "electric field gradients and quadrupole couplings", "method": {"name": "r²SCAN", "program": "dft", "known_error": "In our tests on 74 crystals, 83 quadrupole couplings of various elements lay typically 10% from the measured ones, and within 25% four times in five, though small ones can be far off."}, "notes": ["The gradients are for atoms at rest. Vzz is the tensor's principal value of largest size. A coupling is the size of eQVzz/h, for the isotope's tabulated quadrupole moment Q (Stone, IAEA, INDC(NDS)-0833, 2021). A site's number counts its element's sites in the structure's order.", "Spin–orbit coupling is left out, which can move the gradients at and beside Sb. In our tests it moved some heavy elements' by next to nothing, and Bi's in Bi₂Se₃ by over half.", "The remaining notes are on the crystal's structure and ground state.", "The gap of a halide in r²SCAN is typically 25 to 35% too narrow, by our tests."], "values": {"sites": {"K1": {"Vzz_1e21_V_per_m2": 1.51, "asymmetry": 0.59, "isotope": "39K", "quadrupole_coupling_size_MHz": 2.21, "highest_NQR_line_MHz": 1.16}, "K2": {"Vzz_1e21_V_per_m2": 1.8, "asymmetry": 0.64, "isotope": "39K", "quadrupole_coupling_size_MHz": 2.62, "highest_NQR_line_MHz": 1.4}, "Sb": {"Vzz_1e21_V_per_m2": -29.9, "asymmetry": 0.11, "Vzz_axis": "towards a neighbouring F", "isotope": "121Sb", "quadrupole_coupling_size_MHz": 393, "highest_NQR_line_MHz": 117}, "F1": {"Vzz_1e21_V_per_m2": 12.9, "asymmetry": 0.07}, "F2": {"Vzz_1e21_V_per_m2": 8.34, "asymmetry": 0.13}, "F3": {"Vzz_1e21_V_per_m2": 8.3, "asymmetry": 0.15}, "F4": {"Vzz_1e21_V_per_m2": 7.11, "asymmetry": 0.36}, "F5": {"Vzz_1e21_V_per_m2": 6.87, "asymmetry": 0.27}}}, "structure": {"cell": {"a": 7.486, "b": 6.508, "c": 12.551, "beta": 115.46}, "sites": [["K", "4e", 0.0024, 0.2338, 0.3802], ["K", "4e", 0.3562, 0.7475, 0.9582], ["Sb", "4e", 0.3223, 0.2274, 0.2043], ["F", "4e", 0.0406, 0.204, 0.6141], ["F", "4e", 0.2069, 0.0205, 0.2823], ["F", "4e", 0.2429, 0.0091, 0.0725], ["F", "4e", 0.2765, 0.0522, 0.8137], ["F", "4e", 0.326, 0.0724, 0.5706]], "relaxed_in": "r²SCAN", "starting_structure": "a calculated one from the Materials Project"}, "ground_state": {"method": "r²SCAN", "program": "dft", "energy_above_hull_meV_per_atom": 0, "magnetic_order": "none"}, "notes_on_the_results": {"notes": ["Among the atoms of Sb, Vzz lies along 2 different directions.", "By Löwdin's projections, Sb's p orbital along the axis of Vzz holds 0.72 electrons, and the two across it 0.45 each on average. These counts move charge from anions to cations, so they compare only between sites with like neighbours, and to about 0.03 electron. In our tests such counts followed large changes of a gradient, but not always those of about 10%."]}, "run_times": {"this_property": ["r²SCAN single point with electric field gradients (32 atoms, 80 k-points): 15 s on 16 vCPUs (AMD EPYC).", "r²SCAN single point (32 atoms, 80 k-points): 26 s on 16 vCPUs (AMD EPYC).", "Together these used 11 vCPU-minutes."]}}